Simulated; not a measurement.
{"formula": "AgNi5Te8", "space_group": "F-43m", "property": "optical response and colour of a metal", "method": {"name": "r²SCAN", "program": "dft", "known_error": "In our tests on 21 metals, its reflectance near 633 nm missed the measured one by 4 percentage points in the median, but by 19 to 28 in copper, TiN and AuAl₂, and in an earlier test by 38 in VN."}, "notes": ["The spectrum is that of independent particles, without local fields or spin–orbit coupling. The free electrons' damping isn't calculated, but taken as 0.1 eV. The transitions between bands are smeared by 0.1 eV, and their lifetimes, which would smooth peaks and dips, are left out.", "A reflectance is a flat surface's at normal incidence, and the colour is that of its mirror reflection in daylight. They and ε are means over polarisations. The film is free-standing and has that mean ε, and the sunlight is AM1.5G. The sphere is far smaller than the wavelength, and a value for a range is a mean over photon energy.", "The lowest plasmon is taken as the first energy at which ε₁ rises through zero with an ε₂ under 2, or under 5 if that zero is sharp. The strongest peak of energy loss can lie far higher. Over 8 eV ε₁ often grazes zero, so the plasmon can be many eV wide, and another zero could have counted. Its energy hasn't been tested against measurement."], "values": {"unscreened_plasma_energy_of_free_electrons_eV": 3.42, "lowest_plasmon_eV": 17.32, "interband_onset_eV": null, "reflectance_percent": {"450 nm": 48, "550 nm": 52, "633 nm": 56, "650 nm": 57}, "permittivity_at_633_nm": {"ε1": -4.9, "ε2": 14}, "interband_ε2": {"0.5 eV": 104, "0.75 eV": 48, "1 eV": 24, "1.25 eV": 25, "1.5 eV": 17, "2 eV": 13, "3 eV": 7.7, "5 eV": 6.6}, "plasmonic_quality_−ε1/ε2_at_633_nm": 0.35, "colour_CIELAB": {"L*": 77, "a*": 4, "b*": 4, "C*": 5}, "sunlight_absorbed_by_an_opaque_piece_percent": 40, "daylight_through_a_10_nm_film_percent": 36, "absorption_of_a_small_sphere_in_water_um2_per_um3": {"400 to 700 nm": 25, "700 to 1350 nm": 6.7}, "mean_interband_ε2_from_800_to_2500_nm": 38}, "structure": {"cell": {"a": 10.871}, "sites": [["Ag", "4a", 0, 0, 0], ["Ni", "4c", 0.25, 0.25, 0.25], ["Ni", "16e", 0.6244, 0.6244, 0.6244], ["Te", "16e", 0.3836, 0.3836, 0.3836], ["Te", "16e", 0.8593, 0.8593, 0.8593]], "relaxed_in": "r²SCAN", "starting_structure": "a calculated one from the Alexandria database"}, "ground_state": {"method": "r²SCAN", "program": "dft", "energy_above_hull_meV_per_atom": 38, "magnetic_order": "none"}, "notes_on_the_results": {"notes": ["The mean ε₁ first rises through zero at 3.33 eV, but with an ε₂ of 6.7 that is too damped to count as a plasmon. The lowest zero that is sharp, or has little loss, is the plasmon at 17.32 eV.", "Up to 8 eV, the mean ε₂ of the transitions between bands has a local peak of 6.9 at 5.9 eV. It is already over 1 at 0.3 eV, the lowest energy that is looked at, so no onset is given. A clear window, in which it stays under 1 just above the plasmon, is looked for only where the plasmon lies under 5 eV.", "Between 0.5 and 5 eV, a small sphere of it in water absorbs with its most prominent peak at 4.04 eV, where its cross-section for each volume is 58 μm² per μm³ and ε is −0.26 + 5.5i. The sphere's plasmon needs ε₁ near −3.5 and a small ε₂."]}, "run_times": {"this_property": ["r²SCAN single point with independent-particle optics (14 atoms, 6×6×6 k-mesh, 235 bands, k·p interpolation between the k-points): 2.4 min on 4 vCPUs (Intel Xeon)."]}}